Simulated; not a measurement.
{"formula": "La6NiRh2", "space_group": "P2_1/c", "property": "electric field gradients and quadrupole couplings", "method": {"name": "r²SCAN", "program": "our DFT code", "known_error": "In our tests on 74 crystals, none a known magnet or with a U, 83 quadrupole couplings lay typically 10% from the measured ones, but small ones can be far off, and in four salts with nearly degenerate d orbitals Fe's Mössbauer splittings were mostly 1.6 to 3 times too large."}, "notes": ["The gradients are for atoms at rest. Vzz is the tensor's principal value of largest size. A coupling is the size of eQVzz/h, for the isotope's tabulated quadrupole moment Q (Stone, IAEA, INDC(NDS)-0833, 2021). A site's number counts its element's sites in the structure's order.", "The gradient at Ni is less sure than the known error says. In our repeats of gradients over 0.3 × 10²¹ V/m² that passed our other checks, our DFT code's and VASP's sizes differed by over a quarter at 17 of 48 sites of Ni and 12 of 44 of Ir, against 4% of all others.", "The gradients are those of the magnetic state, whose order, uneven filling of the orbitals or slight distortion can give a site a gradient or an asymmetry that the structure's symmetry forbids. Where it makes a site's atoms differ, the largest is given. An NQR line leaves out the hyperfine field of that order, which would split it."], "caution": "Some of these results are doubtful; see the notes after them.", "structure": {"cell": {"a": 6.868, "b": 7.419, "c": 12.339, "beta": 120.81}, "sites": [["La", "4e", 0.0814, 0.0609, 0.2502], ["La", "4e", 0.2652, 0.6765, 0.0843], ["La", "4e", 0.3871, 0.1747, 0.0669], ["Ni", "2a", 0, 0, 0], ["Rh", "4e", 0.3271, 0.1156, 0.7847]], "relaxed_in": "r²SCAN", "starting_structure": "a calculated one from the Alexandria database"}, "values": {"sites": {"La1": {"Vzz_1e21_V_per_m2": 3.13, "asymmetry": 0.7, "Vzz_axis": "at 62° to its shortest bond (to Rh)", "isotope": "139La", "quadrupole_coupling_size_MHz": 15.6, "highest_NQR_line_MHz": 3.17}, "La2": {"Vzz_1e21_V_per_m2": -5.42, "asymmetry": 0.37, "Vzz_axis": "at 27° to its shortest bond (to Ni)", "isotope": "139La", "quadrupole_coupling_size_MHz": 27.0, "highest_NQR_line_MHz": 5.7}, "La3": {"Vzz_1e21_V_per_m2": -7.11, "asymmetry": 0.5, "Vzz_axis": "at 89° to its shortest bond (to Ni)", "isotope": "139La", "quadrupole_coupling_size_MHz": 35.4, "highest_NQR_line_MHz": 7.39}, "Ni": {"Vzz_1e21_V_per_m2": 5.09, "asymmetry": 0.38, "isotope": "61Ni", "quadrupole_coupling_size_MHz": 19.9, "highest_NQR_line_MHz": 10.2}, "Rh": {"Vzz_1e21_V_per_m2": -11.5, "asymmetry": 0.15}}}, "ground_state": {"method": "r²SCAN", "program": "our DFT code", "energy_above_hull_meV_per_atom": 44, "magnetic_order": "ferromagnetic", "kind_of_order_is_decided_in_this_method": false}, "notes_on_the_results": {"notes": ["At Ni and Rh, a coarser mesh of k-points may change the gradient by up to a quarter, or by 0.04 × 10²¹ V/m² where it is small.", "The remaining notes are on the crystal's structure and ground state.", "The magnetic order is undecided, since a rougher run with opposed spins, which are slight within the atomic spheres, ended near or below parallel spins and wasn't followed up. DFT often gives a metal weak moments that the real one lacks, so this one's may not be real."]}, "run_times": {"this_property": ["Our DFT code, r²SCAN single point with electric field gradients, 2 runs (18 atoms, spin-polarised): 3.8 min (168 k-points) and 5.5 min (360 k-points) on 16 vCPUs (Intel Xeon)."]}}